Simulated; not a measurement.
{"formula": "InGa5I6", "space_group": "C2/m", "property": "orbital make-up of the electronic states", "method": {"name": "r²SCAN+rVV10, with Löwdin's projections of the states", "program": "our DFT code", "known_error": "In our tests on 61 crystals, our DFT code and VASP agreed within 0.05 eV on a centre and 1 point on a share nine times in ten, but another choice of orbitals often changes a share by 10 to 60% of itself, and typically moves a centre by 0.1 eV, or by 0.3 for an early metal's d and 0.7 for a metal's p."}, "notes": ["Our DFT code projects the states on free atoms' orbitals, made orthogonal by Löwdin's method, and our own script averages over energy, so counts and shares are approximate.", "A shell's centre is the mean energy of the middle 80% of its filled states, over all its element's atoms, and its marks are the means around their 10% and 90% points. Its count includes its share of the bonds, so a formally empty shell has one too.", "Energies are from the valence-band top, and states are counted down to −17 eV. A shell may have gaps between its marks, so its centre is a mean and needn't be a level. Weight in a distant band can pull a mark far out, and the centre too.", "The shares of the highest filled and the lowest empty state are means over any states that are degenerate with them. Those within 0.3 eV can differ, since a flatter band nearby can outweigh that state.", "The rest of the states lies in shells that aren't named, such as most elements' outer s, or in no orbital, as between the atoms.", "These states are calculated without spin–orbit coupling, which would split I 5p and In 5p.", "The remaining notes are on the crystal's structure and ground state.", "The gap of a halide in r²SCAN+rVV10 is typically 25 to 35% too narrow, by our tests."], "values": {"filled_shells": {"In 5s": {"electrons_per_atom": 1.9, "centre_eV": -3.33, "lower_mark_eV": -5.6, "upper_mark_eV": -0.6}, "In 5p": {"electrons_per_atom": 1.0, "centre_eV": null, "lower_mark_eV": null, "upper_mark_eV": -1.5}, "Ga 4s": {"electrons_per_atom": 1.9, "centre_eV": -4.24, "lower_mark_eV": -6.1, "upper_mark_eV": -1.0}, "Ga 4p": {"electrons_per_atom": 1.1, "centre_eV": null, "lower_mark_eV": null, "upper_mark_eV": -1.6}, "I 5p": {"electrons_per_atom": 5.1, "centre_eV": -2.97, "lower_mark_eV": -5.3, "upper_mark_eV": -1.3}}, "shares_within_0.3_eV_of_the_valence_band_top_percent": {"I 5p": 48, "Ga 4s": 28, "In 5s": 15, "Ga 4p": 5, "In 5p": 1, "the rest": 2}, "shares_within_0.3_eV_of_the_conduction_band_bottom_percent": {"Ga 4p": 65, "In 5p": 14, "I 5p": 3, "Ga 4s": 1, "the rest": 18}, "shares_of_the_highest_filled_state_percent": {"I 5p": 52, "Ga 4s": 30, "In 5s": 15, "Ga 4p": 1, "the rest": 1}, "shares_of_the_lowest_empty_state_percent": {"Ga 4p": 67, "In 5p": 14, "the rest": 19}}, "structure": {"cell": {"a": 8.06, "b": 13.885, "c": 8.03, "beta": 109.35}, "sites": [["In", "2a", 0, 0, 0], ["Ga", "2d", 0, 0.5, 0.5], ["Ga", "4g", 0, 0.3335, 0], ["Ga", "4h", 0, 0.1652, 0.5], ["I", "4i", 0.2625, 0, 0.7503], ["I", "8j", 0.2413, 0.3281, 0.7418]], "relaxed_in": "r²SCAN+rVV10", "starting_structure": "a calculated one from the Alexandria database"}, "ground_state": {"method": "r²SCAN+rVV10", "program": "our DFT code", "energy_above_hull_meV_per_atom": 113, "magnetic_order": "none"}, "notes_on_the_results": {"notes": ["Part of In 5p lies far down, among the s bands, which pull its lower mark down to −13.1 eV, and can pull its centre too, which comes out at −4.54 eV, so neither is given as a value.", "Part of Ga 4p lies far down, among the s bands, which pull its lower mark down to −13.1 eV, and can pull its centre too, which comes out at −4.41 eV, so neither is given as a value."]}, "run_times": {"this_property": ["Our DFT code, r²SCAN+rVV10 single point with density of states (12 atoms, 4×4×4 k-mesh, 648-point k-mesh for the density of states): 76 s on 16 vCPUs (Intel Xeon)."]}}